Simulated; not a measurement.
{"formula": "ZnGeP2", "space_group": "I-42d", "property": "the optical frequencies, with the atoms that move in each", "method": {"name": "lattice dynamics at Γ, starting from the crystal as relaxed in BEEF-vdW", "program": "VASP 6.6.1", "run_in": "BEEF-vdW", "as_run": ["VASP calculated the vibrations at Γ from displacements in BEEF-vdW, for the relaxed crystal."], "in_general": "The harmonic frequencies at the zone centre of the primitive cell are calculated in the ground state's own method and magnetic order, for a metal or an insulator. They leave out the longitudinal shift, anharmonicity and the rest of the zone, so they can't show that a crystal is stable. Against 15 or more crystals' measurements, r²SCAN's and HSE06's highest frequency was typically 2 or 3% off, more if soft. Our DFT code gives the force constants, or VASP the forces on displaced atoms, from which our own scripts take them. The scripts impose the crystal's symmetry and the acoustic sum rule, and find the modes."}, "notes": ["VASP calculated the vibrations at Γ from displacements in BEEF-vdW, for the relaxed crystal."], "values": {"lowest_optical_vibration_at_Γ_in_cm⁻¹": 95, "highest_vibration_at_Γ_without_the_longitudinal_shift_in_cm⁻¹": 372}, "structure": {"cell": {"a": 5.524, "c": 10.874}, "sites": [["Zn", "4a", 0, 0, 0], ["Ge", "4b", 0, 0, 0.5], ["P", "8d", 0.2548, 0.25, 0.125]], "relaxed_in": "BEEF-vdW", "starting_structure": "a measured one from the Crystallography Open Database"}, "notes_on_the_results": {"notes": ["Optical vibrations at Γ in cm⁻¹, each with the element that has the largest share of its kinetic energy: 95 (×2, 64% Zn), 115 (49% Zn), 117 (67% Zn), 137 (×2, 53% Ge), 193 (×2, 52% Zn), 235 (67% Ge), 304 (100% P), 308 (100% P), 310 (×2, 81% P), 323 (75% P), 341 (100% P), 344 (×2, 73% P), 356 (×2, 73% P), 364 (87% P), 372 (82% P). In a polar crystal these are the transverse frequencies.", "Each element's frequency in cm⁻¹, if one of its atoms moved in every primitive cell, all in step, with the other atoms held, as a root mean square over sites and directions: Zn 164, Ge 211 and P 308. The root mean square of all the frequencies at Γ, with the three acoustic ones as zero, is 256 cm⁻¹."]}, "run_times": {"this_calculation": ["VASP, BEEF-vdW forces in one displaced cell for Γ phonons, 7 runs (8 atoms, 147 k-points): 70 s to 2.8 min each on 16 vCPUs, summing to 13 min."]}}